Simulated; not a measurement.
{"title": "On CdF₂(111), one Cd atom takes 1 OCH₃ in exchange for the surface's halide", "sort": "ligand exchange", "process": "A model of a step in thermal atomic layer etching. Materials and reagents are varied systematically, so this pair needn't be a known or workable etch.", "surface": "CdF₂(111). The reacting atom is one of the top Cd atoms, chosen for its low coordination. It starts with 7 F as neighbours, of which no F is terminal.", "notation": "Each energy is that of its equation's right side less the left, so it's negative where energy is released. What isn't in square brackets is a gas.", "series": [{"series": "On fluorides and fluorinated surfaces, a metal atom takes 1 OCH₃ in exchange for the surface's halide", "what_changes": "the surface", "here": "CdF₂(111)"}, {"series": "On the (111) face of a fluorite difluoride, a metal atom takes 1 OCH₃ in exchange for the surface's halide", "what_changes": "the compound", "here": "CdF₂"}, {"series": "On CdF₂(111), one Cd atom takes 1 of an anionic ligand in exchange for the surface's halide", "what_changes": "the ligand", "here": "OCH₃"}, {"series": "On CdF₂(111), one Cd atom takes one OCH₃ after another", "what_changes": "their number", "here": 1}], "method": {"slab": "The slab was cut from the crystal, at r²SCAN+rVV10's lattice, as a stoichiometric and nonpolar one whose ending the learned potential PET-MAD chose. Both its sides were relaxed in r²SCAN+rVV10 before its lowest atoms were held. For this record DFT relaxed all but the 24 held atoms of the slab's 108 (Cd₃₆F₇₂), in a periodic cell of 13.14 by 13.14 Å at 60° (1.50 nm²) that is 27.5 Å high.", "dft": "Plane-wave PAW DFT in our DFT code, with a cutoff of 570 eV (around which the plane waves fade out), the Γ point alone, Gaussian smearing of 0.02 eV and a dipole correction. Each gas is one molecule in a box, at the same cutoff. Structures were converged on r²SCAN+rVV10's own forces, to 0.03 eV/Å unless a doubt says otherwise, by our optimiser, in which a learned potential only chooses the next point. Each energy is then a single point with a search for lower electronic states, magnetic ones included. The values in HSE06-D3(BJ), rev-vdW-DF2, RPBE and ωB97M-V are such single points on r²SCAN+rVV10's structures, and not those methods' own minima or saddles. RPBE has no dispersion term, so can put a state that dispersion binds, as it does a large adsorbed molecule, far too high.", "search": "Each changed surface was searched with the potential PET-MAD-S 1.6, learned from r²SCAN without spin, with D3(BJ) added, in 144 to 480 relaxations from random starts, short hot dynamics, ligands placed anew and hops of anions. Only forms in which every ligand is whole and bonded to the reacting atom, and no other metal atom has moved by over 1.6 Å, were counted. Those counts include a deeper search, from new starts and with more moves of anions, for the surface without its Cd atom and 2 F. The vacancy was also searched without the limit on moves, which gained 0.1 eV at most. Molecules' shapes and spins were searched with the learned potential OrbMol-v2. DFT relaxed the lowest one or few of each, and its own lowest is given. A lower form may exist.", "crystal": "The bulk crystal is CdF₂ in the space group Fm-3m, relaxed in r²SCAN+rVV10, with a 7×7×7 mesh of k-points."}, "known_errors": ["This sort missed our check against the temperatures at which chlorosilanes and TiCl₄ begin to etch fluoride powders, which tests only an order. Over 17 cases, the energy of an atom's whole removal from one flat face in r²SCAN+rVV10 put 28 of 38 like pairs (74%) in the measured order, where the mark was 75% and chance gives 50%. Those cases rest on seven slabs, and no other ligand or sort of surface was tested.", "A search with twice the effort and another seed led DFT to a form of one of the changed surfaces over 0.1 eV lower in 11 of 46 repeated cases (by up to 1.33 eV). Those repeats were made without any deeper search. On halides, slabs with 1.5 to 2.1 times the atoms changed 12 cases' energies by 0.076 eV on average (2.1% of their mean size), and by at most 0.22. VASP, on the same structures and where it found the same total moments, changed 26 cases' energies by 0.035 eV on average (1.3% of their mean size), and by at most 0.18. A finer k-mesh changed 24 cases' energies by 0.007 eV on average (0.2% of their mean size), and by at most 0.08.", "With two or more ligands on the atom, one search alone can miss a far lower form. ", "Molecules and crystals passed our check of the changes between like cases, against measured or tabulated enthalpies, which include the vibrations that these energies lack. r²SCAN+rVV10's mean errors, with their shares of the enthalpies' mean size, were 0.17 eV (5%) for 19 sublimations of halides, 0.10 eV (9%) for 13 gaseous dimers and adducts, 0.31 eV (33%) for 9 gas reactions that each exchange two to four F for Cl (half of it from InF₃ alone) and 0.33 eV (35%) for 4 reactions that form gaseous acetylacetonates. In the first two groups its values mostly lie above the enthalpies. On r²SCAN+rVV10's structures the four shares were 4, 8, 50 and 52% in HSE06-D3(BJ); 11, 10, 39 and 46% in rev-vdW-DF2; 43, 42, 41 and 53% in RPBE; 4, 5, 35 and 24% in ωB97M-V.", "Energies are electronic ones, extrapolated to no smearing, with no zero-point, thermal or entropy terms and no spin–orbit coupling. They hold for this slab and coverage, and the slab's size wasn't varied for this case.", "These are differences between minima. No barrier was calculated, nor any decomposition of the ligands, and each gas is the one written molecule, though some would condense or form larger ones."], "values": [{"quantity": "energy to take up the last ligand from its acid", "definition": "[the starting surface] + CH₃OH → [the surface with 1 OCH₃ on its Cd atom and 1 F fewer] + HF", "eV": {"r²SCAN+rVV10": 0.3, "HSE06-D3(BJ)": 0.24, "rev-vdW-DF2": 0.2, "RPBE": 0.44, "ωB97M-V": 0.3}, "agreement": "The 4 methods with dispersion agree on the sign, and span 0.10 eV, or 33% of r²SCAN+rVV10's value. RPBE, without dispersion, has the same sign as r²SCAN+rVV10."}, {"quantity": "energy for the atom to leave with its ligands", "definition": "[the surface with 1 OCH₃ on its Cd atom and 1 F fewer] → [the surface without its Cd atom and 2 F] + CdF(OCH₃)", "eV": {"r²SCAN+rVV10": 4.88, "HSE06-D3(BJ)": 4.36, "rev-vdW-DF2": 3.93, "RPBE": 2.39, "ωB97M-V": 4.85}, "agreement": "The 4 methods with dispersion agree on the sign, and span 0.95 eV, or 19% of r²SCAN+rVV10's value. RPBE, without dispersion, has the same sign as r²SCAN+rVV10."}, {"quantity": "energy for the atom to leave as its plain halide", "definition": "[the starting surface] → [the surface without its Cd atom and 2 F] + CdF₂", "eV": {"r²SCAN+rVV10": 4.79, "HSE06-D3(BJ)": 4.23, "rev-vdW-DF2": 3.79, "RPBE": 2.42, "ωB97M-V": 4.73}, "agreement": "The 4 methods with dispersion agree on the sign, and span 1.00 eV, or 21% of r²SCAN+rVV10's value. RPBE, without dispersion, has the same sign as r²SCAN+rVV10."}, {"quantity": "energy of the whole removal from this site", "definition": "[the starting surface] + CH₃OH → [the surface without its Cd atom and 2 F] + CdF(OCH₃) + HF", "eV": {"r²SCAN+rVV10": 5.18, "HSE06-D3(BJ)": 4.6, "rev-vdW-DF2": 4.13, "RPBE": 2.83, "ωB97M-V": 5.16}, "agreement": "The 4 methods with dispersion agree on the sign, and span 1.05 eV, or 20% of r²SCAN+rVV10's value. RPBE, without dispersion, has the same sign as r²SCAN+rVV10."}, {"quantity": "energy of the whole removal from the bulk crystal", "definition": "[one Cd atom's share of the bulk crystal] + CH₃OH → CdF(OCH₃) + HF", "eV": {"r²SCAN+rVV10": 3.7, "HSE06-D3(BJ)": 3.34, "rev-vdW-DF2": 2.87, "RPBE": 1.92, "ωB97M-V": 3.64}, "agreement": "The 4 methods with dispersion agree on the sign, and span 0.83 eV, or 22% of r²SCAN+rVV10's value. RPBE, without dispersion, has the same sign as r²SCAN+rVV10."}, {"quantity": "energy to take up the last ligand from another reagent", "definition": "[the starting surface] + Si(CH₃)₃(OCH₃) → [the surface with 1 OCH₃ on its Cd atom and 1 F fewer] + SiF(CH₃)₃", "eV": {"r²SCAN+rVV10": -0.25, "HSE06-D3(BJ)": -0.26, "rev-vdW-DF2": -0.3, "RPBE": -0.17, "ωB97M-V": -0.21}, "agreement": "The 4 methods with dispersion agree on the sign, and span 0.09 eV, or 36% of r²SCAN+rVV10's value. RPBE, without dispersion, has the same sign as r²SCAN+rVV10."}, {"quantity": "energy of the whole removal from this site by that reagent", "definition": "[the starting surface] + Si(CH₃)₃(OCH₃) → [the surface without its Cd atom and 2 F] + CdF(OCH₃) + SiF(CH₃)₃", "eV": {"r²SCAN+rVV10": 4.63, "HSE06-D3(BJ)": 4.1, "rev-vdW-DF2": 3.62, "RPBE": 2.22, "ωB97M-V": 4.64}, "agreement": "The 4 methods with dispersion agree on the sign, and span 1.02 eV, or 22% of r²SCAN+rVV10's value. RPBE, without dispersion, has the same sign as r²SCAN+rVV10."}], "notes": ["In the search for the surface with 1 OCH₃ on its Cd atom and 1 F fewer, the learned potential met a form 0.66 eV below its own lowest, in which a ligand broke up or bonded to another atom than a metal's, and which DFT didn't calculate. That form was passed over, so the state may be metastable."], "states": {"about": "All of these are r²SCAN+rVV10's, unless a key names another method. An atom's number is its place in the cell, and a bonded neighbour is any atom within about 1.3 times the sum of the covalent radii. A slab's gap and edges are those of the whole thin slab at its k-points, surface states and underside included, so they aren't the material's own. Where a molecule has no bound empty level, its LUMO is a state of its box. The dipole is the whole cell's, and is positive where its positive end is on top. Numbers differ from state to state. Positions are those of the reacting atom, its ligands and their bonded neighbours, or of the atoms around a vacancy, with the vacuum along +z.", "each": [{"state": "the starting surface", "formula": "Cd₃₆F₇₂", "bonded_neighbours_Å": {"Cd30": "F82 2.32, F85 2.32, F83 2.33, F94 2.33, F49 2.33, F80 2.33, F92 2.33"}, "bonds_that_tie_it_to_the_surface_Å": {"Cd30": [2.32, 2.32, 2.33, 2.33, 2.33, 2.33, 2.33]}, "bader_charges_e": {"Cd30": 1.53}, "gap_eV": {"r²SCAN+rVV10": 3.99, "HSE06-D3(BJ)": 5.39}, "band_edges_from_the_vacuum_eV": {"r²SCAN+rVV10": {"highest_filled": -8.62, "lowest_empty": -4.63}, "HSE06-D3(BJ)": {"highest_filled": -9.58, "lowest_empty": -4.19}}, "dipole_e_Å": 0.01, "positions_Å": "Cd30 3.29 5.69 13.00; F49 1.09 5.69 12.21; F80 3.29 5.69 10.67; F82 4.38 3.79 12.22; F83 4.38 7.59 12.22; F85 2.19 7.59 13.78; F92 2.18 3.79 13.78; F94 5.47 5.69 13.78"}, {"state": "the surface with 1 OCH₃ on its Cd atom and 1 F fewer", "formula": "Cd₃₆CH₃OF₇₁", "other_starts_relaxed_by_dft_lie_higher_by_eV": [0.0], "bonded_neighbours_Å": {"Cd30": "F83 2.32, F49 2.33, F82 2.33, F80 2.33, F93 2.35, F85 2.35, O108 2.35"}, "bonds_that_tie_it_to_the_surface_Å": {"Cd30": [2.32, 2.33, 2.33, 2.33, 2.35, 2.35]}, "ligands'_bonds_to_metal_atoms_Å": ["OCH₃: O108–Cd23 2.35, O108–Cd30 2.35, O108–Cd33 2.35"], "rise_from_its_starting_place_Å": 0.0, "bader_charges_e": {"Cd30": 1.49, "O108": -1.15, "sum over the ligands": -0.63}, "gap_eV": {"r²SCAN+rVV10": 2.78, "HSE06-D3(BJ)": 4.0}, "band_edges_from_the_vacuum_eV": {"r²SCAN+rVV10": {"highest_filled": -7.18, "lowest_empty": -4.4}, "HSE06-D3(BJ)": {"highest_filled": -7.95, "lowest_empty": -3.95}}, "dipole_e_Å": 0.21, "positions_Å": "Cd23 0.02 3.79 13.00; Cd30 3.27 5.67 13.00; Cd33 3.27 1.92 13.00; F49 1.09 5.70 12.19; F80 3.28 5.69 10.66; F82 4.40 3.79 12.19; F83 4.37 7.57 12.23; F85 2.17 7.59 13.80; F93 5.48 5.68 13.80; O108 2.19 3.79 13.91; C109 2.20 3.80 15.34; H110 1.70 2.90 15.73; H111 1.68 4.68 15.73; H112 3.23 3.81 15.72"}, {"state": "CH₃OH", "formula": "CH₄O", "bonded_neighbours_Å": {"H1": "O2 0.96"}, "bader_charges_e": {"H1": 0.56, "O2": -1.11}}, {"state": "HF", "formula": "HF", "bonded_neighbours_Å": {"H1": "F2 0.92"}, "bader_charges_e": {"H1": 0.72, "F2": -0.72}}, {"state": "the surface without its Cd atom and 2 F", "formula": "Cd₃₅F₇₀", "other_starts_relaxed_by_dft_lie_higher_by_eV": [0.18, 0.27], "bonded_neighbours_Å": {"F79": "Cd29 2.22, Cd6 2.25, Cd28 2.25", "F82": "Cd30 2.22, Cd7 2.22, Cd29 2.38", "F48": "Cd24 2.19, Cd23 2.25, Cd6 2.33", "F81": "Cd34 2.19, Cd32 2.25, Cd28 2.33", "F90": "Cd32 2.18, Cd23 2.18", "Cd23": "F90 2.18, F48 2.25, F88 2.33, F73 2.34, F49 2.37, F78 2.39", "Cd32": "F90 2.18, F81 2.25, F93 2.33, F83 2.34, F80 2.37, F78 2.39", "Cd7": "F82 2.22, F44 2.24, F71 2.24, F86 2.27, F45 2.28, F91 2.31"}, "gap_eV": {"r²SCAN+rVV10": 3.49, "HSE06-D3(BJ)": 4.94}, "dipole_e_Å": 0.08, "positions_Å": "Cd7 3.45 9.62 12.95; Cd23 0.04 3.79 13.03; Cd32 3.27 1.93 13.03; F48 0.89 5.75 12.31; F79 3.29 5.69 10.60; F81 4.53 3.65 12.31; F82 4.47 7.74 12.34; F90 1.91 3.31 14.03"}, {"state": "CdF(OCH₃)", "formula": "CdCH₃OF", "bonded_neighbours_Å": {"Cd1": "F2 1.93, O3 1.96"}, "bader_charges_e": {"Cd1": 1.24, "F2": -0.69, "O3": -1.09}, "homo_lumo_gap_eV": {"r²SCAN+rVV10": 3.89, "HSE06-D3(BJ)": 4.98}, "positions_Å": "Cd1 7.96 9.34 7.06; F2 6.50 10.58 6.85; O3 9.50 8.13 7.14; C4 9.57 7.14 8.14; H5 8.74 6.42 8.10; H6 10.50 6.58 7.98; H7 9.61 7.56 9.16"}, {"state": "CdF₂", "formula": "CdF₂", "bonded_neighbours_Å": {"Cd1": "F3 1.92, F2 1.92"}, "bader_charges_e": {"Cd1": 1.34, "F3": -0.67}}, {"state": "Si(CH₃)₃(OCH₃)", "formula": "SiC₄H₁₂O", "bonded_neighbours_Å": {"Si1": "O14 1.65, C6 1.86, C10 1.87, C2 1.87"}, "bader_charges_e": {"Si1": 3.05, "C10": -0.73, "O14": -1.42}}, {"state": "SiF(CH₃)₃", "formula": "SiC₃H₉F", "bonded_neighbours_Å": {"Si1": "F2 1.61, C11 1.86, C3 1.86, C7 1.86"}, "bader_charges_e": {"Si1": 3.06, "F2": -0.88, "C11": -0.75}}]}, "run_times": ["r²SCAN+rVV10 relaxation in our DFT code, with the learned potential PET-MAD choosing the steps, 9 runs (105 to 112 atoms): 30 to 114 s each on 16 vCPUs (AMD EPYC, Intel Xeon).", "r²SCAN+rVV10 single point in our DFT code, with a search for lower electronic states, 9 runs (105 to 112 atoms): 50 to 182 s each on 16 vCPUs (AMD EPYC, Intel Xeon).", "search for low forms with the learned potential PET-MAD and D3(BJ), 5 runs (105 to 112 atoms): 1,743 to 3,679 s each on 16 vCPUs (AMD EPYC, Intel Xeon).", "search for low forms with the learned potential PET-MAD and D3(BJ) (108 atoms): 2,340 s on 32 vCPUs (AMD EPYC).", "rev-vdW-DF2 single point in our DFT code, with a search for lower electronic states, 4 runs (105 to 112 atoms): 38 to 71 s each on 16 vCPUs (AMD EPYC).", "RPBE single point in our DFT code, with a search for lower electronic states, 4 runs (105 to 112 atoms): 29 to 55 s each on 16 vCPUs (AMD EPYC).", "HSE06-D3(BJ) single point in our DFT code, with a search for lower electronic states, 3 runs (105 to 108 atoms): 15 to 16 s each on one H200.", "ωB97M-V single point in our DFT code, with a search for lower electronic states, 3 runs (105 to 108 atoms): 32 to 40 s each on one H200.", "HSE06-D3(BJ) single point in our DFT code, with a search for lower electronic states (112 atoms): 17 s on one H100.", "ωB97M-V single point in our DFT code, with a search for lower electronic states (112 atoms): 46 s on one H100.", "search for a molecule's low forms with the learned potential OrbMol-v2, 6 runs (2 to 18 atoms): 9 to 34 s each on 8 vCPUs (AMD EPYC, Intel Xeon).", "r²SCAN+rVV10 relaxation of a molecule in our DFT code, with the learned potential OrbMol-v2 choosing the steps, 6 runs (2 to 18 atoms): 12 to 78 s each on 16 vCPUs (AMD EPYC, Intel Xeon).", "r²SCAN+rVV10 single point of a molecule in our DFT code, with a search for lower electronic states, 6 runs (2 to 18 atoms): 32 to 68 s each on 8 vCPUs (AMD EPYC).", "rev-vdW-DF2 single point of a molecule in our DFT code, with a search for lower electronic states, 6 runs (2 to 18 atoms): 18 to 48 s each on 8 vCPUs (AMD EPYC).", "RPBE single point of a molecule in our DFT code, with a search for lower electronic states, 6 runs (2 to 18 atoms): 9 to 25 s each on 8 vCPUs (AMD EPYC).", "HSE06-D3(BJ) single point of a molecule in our DFT code, with a search for lower electronic states, 4 runs (2 to 14 atoms): 19 to 38 s each on 8 vCPUs (AMD EPYC).", "ωB97M-V single point of a molecule in our DFT code, with a search for lower electronic states, 3 runs (2 to 6 atoms): 61 to 80 s each on 8 vCPUs (AMD EPYC).", "HSE06-D3(BJ) single point of a molecule in our DFT code, with a search for lower electronic states (7 atoms): 12 s on one H100.", "ωB97M-V single point of a molecule in our DFT code, with a search for lower electronic states (7 atoms): 19 s on one H100.", "HSE06-D3(BJ) single point of a molecule in our DFT code, with a search for lower electronic states (18 atoms): 10 s on one H200.", "ωB97M-V single point of a molecule in our DFT code, with a search for lower electronic states, 2 runs (14 to 18 atoms): 18 to 20 s each on one H200.", "a run of our DFT code that needed more memory (14 atoms): 55 s on 8 vCPUs (AMD EPYC).", "r²SCAN+rVV10 single point of the bulk crystal in our DFT code, with a search for lower electronic states (3 atoms): 3 s on 16 vCPUs (AMD EPYC).", "rev-vdW-DF2 single point of the bulk crystal in our DFT code, with a search for lower electronic states (3 atoms): 5 s on 16 vCPUs (AMD EPYC).", "RPBE single point of the bulk crystal in our DFT code, with a search for lower electronic states (3 atoms): 4 s on 16 vCPUs (AMD EPYC).", "HSE06-D3(BJ) single point of the bulk crystal in our DFT code, with a search for lower electronic states (3 atoms): 40 s on 16 vCPUs (AMD EPYC).", "ωB97M-V single point of the bulk crystal in our DFT code, with a search for lower electronic states (3 atoms): 17 s on one H200."]}